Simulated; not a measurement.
{"formula": "Cr3AlB4", "space_group": "Pmmm", "property": "magnetic ordering temperature, exchange couplings and magnons", "method": {"name": "r²SCAN linear response, with a classical Monte Carlo", "program": "The DFT code and UppASD 6.0.2"}, "notes": ["The spins are turned slightly, with all the electrons free to relax, and the energy is mapped on E = −Σ J e·e over pairs of unit vectors, so a positive J favours parallel spins.", "The model leaves out anisotropy, which can hold a collinear order against a small gain.", "The Curie–Weiss temperature is much rougher than an ordering temperature, and can have the wrong sign where couplings compete.", "A coupling's neighbours are the number of such pairs that an atom of its first site has, on average.", "An element's sites are numbered as they come in the structure.", "The remaining notes are on the crystal's structure and ground state.", "r²SCAN can give a metal moments that are too large, or that the real one lacks, and can choose the wrong order."], "caution": "The crystal's structure or ground state is in some doubt; see the notes after the results.", "values": {"neel_temperature_K": null, "mean_field_temperature_K": null, "curie_weiss_temperature_K": -139, "model_keeps_the_order": false, "magnon_bandwidth_meV": null, "mean_spins_with_what_they_induce_μB": {"Cr1": 1.31, "Cr2": 0.74}, "chief_couplings": [{"pair": "Cr1–Cr2", "distance_Å": 2.81, "neighbours": 4, "spins": "half opposed", "J_meV": -24.3}, {"pair": "Cr1–Cr2", "distance_Å": 4.09, "neighbours": 4, "spins": "opposed", "J_meV": -3.1}, {"pair": "Cr1–Cr2", "distance_Å": 4.09, "neighbours": 4, "spins": "parallel", "J_meV": 2.0}, {"pair": "Cr1–Cr1", "distance_Å": 2.92, "neighbours": 2, "spins": "opposed", "J_meV": -30.8}, {"pair": "Cr1–Cr1", "distance_Å": 2.97, "neighbours": 2, "spins": "parallel", "J_meV": 56.0}, {"pair": "Cr1–Cr1", "distance_Å": 5.85, "neighbours": 2, "spins": "parallel", "J_meV": 11.3}, {"pair": "Cr2–Cr2", "distance_Å": 2.92, "neighbours": 2, "spins": "opposed", "J_meV": -10.1}, {"pair": "Cr2–Cr2", "distance_Å": 2.97, "neighbours": 2, "spins": "parallel", "J_meV": -12.0}, {"pair": "Cr2–Cr2", "distance_Å": 3.24, "neighbours": 1, "spins": "opposed", "J_meV": -10.1}]}, "structure": {"cell": {"a": 2.971, "b": 2.923, "c": 8.041}, "sites": [["Cr", "1a", 0, 0, 0], ["Cr", "2r", 0, 0.5, 0.2988], ["Al", "1d", 0.5, 0, 0.5], ["B", "2s", 0.5, 0, 0.2226], ["B", "2t", 0.5, 0.5, 0.1074]], "relaxed_in": "r²SCAN", "starting_structure": "a measured one from the Crystallography Open Database"}, "ground_state": {"method": "r²SCAN", "program": "dft", "energy_above_hull_meV_per_atom": 0, "magnetic_order": "antiferromagnetic", "kind_of_order_is_decided_in_this_method": false}, "notes_on_the_results": {"notes": ["In this calculation it is a metal.", "All of one atom's couplings add up to: Cr1 +194, Cr2 +40.0 meV. In such a sum each counts as positive where it favours this order. The model fades them out between 12 and 24 Å, and each sum is of the faded ones, though the chief couplings are given whole. Pairs that the crystal's symmetry relates have different couplings in this order, which no Heisenberg model on a rigid lattice would give. The couplings are therefore averaged, and then add up to: Cr1 +203, Cr2 +44.3 meV. In the model, parallel spins lie 84 meV per spin above this order, with the structure held.", "Cooled in UppASD, the model ends in another collinear order, 14 meV per spin below this order. That gain is 22.8% of the cooled state's energy. In that state the Cr1–Cr2 pairs at 2.81 Å that are opposed in this order have a mean cosine of 0.00, and the Cr1–Cr2 pairs at 2.81 Å that are parallel in this order have a mean cosine of 0.00. That is for the averaged couplings. With those that were calculated, a small turn lowers this order's energy markedly, so a canted state or another order may lie lower.", "In a classical Monte Carlo (UppASD) the cooled state orders at 473 K, against 817 K in mean field. Since that state isn't the collinear order that was calculated, neither of its temperatures is given as a value. Couplings from small turns may not hold so far from the calculated order, so they suggest only that turning some spins would lower it. Pairs with the small moments of Cr2 carry 74% of the couplings. Such moments change their size as they turn, which the model leaves out, so the temperatures are rough.", "The response is on a k-mesh of 765 points, with a smearing of 0.1 eV.", "A metal's distant couplings converge slowly. In our test on 142 metals of up to 16 atoms, by the force theorem, a k-mesh 1.5 times as fine, with the couplings faded out by 36 Å, changed the mean-field temperature by a median 1%. It changed those stiffnesses and magnon speeds that we would give as values by a median 3%, and one in ten by over 14%, and it reversed the order's stability against small turns in 9 of the metals.", "The remaining notes are on the crystal's structure and ground state.", "The magnetic order is undecided, since the lowest states are too close to rank with confidence.", "In its magnetic order, a distortion shifts atoms by up to 0.02 Å, which is averaged out in the structure that is given."]}, "run_times": {"this_property": ["r²SCAN single point (16 atoms, 112 k-points, spin-polarised, light settings): 27 s on 4 vCPUs (AMD EPYC).", "r²SCAN single point with exchange couplings (16 atoms, 765 k-points, spin-polarised): 20 min on 16 vCPUs (Intel Xeon).", "UppASD, classical Heisenberg Monte Carlo temperature scan with the model's ground state (6 spins and 7,388 couplings per cell, supercells of some thousands of spins): 13 min on 4 vCPUs (AMD EPYC).", "Together these used 6.2 vCPU-hours."]}}